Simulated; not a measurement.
{"formula": "K2NaCuF6", "space_group": "Fm-3m", "property": "altermagnetism and spin splitting", "method": {"name": "r²SCAN", "program": "dft", "known_error": "Its classing of a given order agreed with a second analysis for all 137 antiferromagnets in our tests, so it is as sure as the calculated order and structure."}, "notes": ["These values belong to the calculated collinear order, which may well not be the real one, and another order would have others.", "The remaining notes are on the crystal's structure and ground state.", "r²SCAN can choose the wrong magnetic order, or give one to a crystal that really has none."], "caution": "The crystal's structure or ground state is in some doubt; see the notes after the results.", "structure": {"cell": {"a": 8.187}, "sites": [["K", "8c", 0.25, 0.25, 0.25], ["Na", "4a", 0, 0, 0], ["Cu", "4b", 0.5, 0.5, 0.5], ["F", "24e", 0.2695, 0, 0]], "relaxed_in": "r²SCAN", "starting_structure": "a calculated one from the Materials Project"}, "values": {"is_altermagnet": false, "largest_spin_moment_within_a_sphere_μB": 1.22}, "ground_state": {"method": "r²SCAN", "program": "dft", "energy_above_hull_meV_per_atom": 0, "magnetic_order": "antiferromagnetic"}, "notes_on_the_results": {"notes": ["In the calculated order, spins are opposed in 2/3 of the Cu–Cu pairs at 5.79 Å and in none at 8.19 Å. The real crystal's pattern can be another.", "It isn't an altermagnet, since a translation takes one spin's atoms to the other's, which makes the two spins' bands the same at every k-point. None of the orders that were searched is one.", "The remaining notes are on the crystal's structure and ground state.", "Without a U, the gap in r²SCAN of a compound with moments on an open d shell can be several times too narrow."]}}